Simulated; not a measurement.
{"formula": "RbGeI3", "space_group": "P2_12_12_1", "property": "relaxed structure and formation energy", "method": {"name": "r²SCAN+rVV10", "program": "our DFT code"}, "notes": ["A learned potential took the relaxation's first steps, and DFT finished it. No distortion of lower symmetry was looked for, except any that an order of spins or orbitals brings, so the crystal may be unstable against one.", "The values with spin–orbit coupling rest on a further run, with no atom moved. All the others leave it out. In our tests on six compounds, our DFT code and VASP differed by 0.01 eV per atom on average in the coupling's effect on the formation energy.", "The hull is built from a list of measured and predicted phases of these elements, in the same method. Most of those were relaxed by a learned potential and then loosely by DFT, which in a few left the potential's cell as it was.", "A label such as I1 counts that element's sites, in the structure's order.", "The formation energy is relative to bcc Rb, diamond Ge and solid I₂.", "The gap of a halide in r²SCAN+rVV10 is typically 25 to 35% too narrow, by our tests.", "With spin–orbit coupling a gap in r²SCAN+rVV10 is usually too narrow, so it needn't be nearer the real one than the gap without."], "caution": "Some of these results are doubtful; see the notes after them.", "values": {"formation_energy_eV_per_atom": -0.89, "energy_above_hull_meV_per_atom": 0, "cohesive_energy_eV_per_atom": 2.74, "band_gap_eV": 2.38, "gap_is_direct": false, "least_direct_gap_eV": 2.49, "density_g_per_cm3": 4.69, "volume_Å3_per_atom": 38.18, "magnetic_order": "none", "formation_energy_with_spin_orbit_eV_per_atom": -0.877, "band_gap_with_spin_orbit_eV": 2.25, "least_direct_gap_with_spin_orbit_eV": 2.34, "dimensions_of_bonding": 3, "is_polar": false, "nearest_neighbours_Å": {"Ge–I": 2.83, "Rb–I": 3.7}, "neighbours": {"Rb": "9 I at 3.70 to 4.14 Å", "Ge": "6 I at 2.83 to 3.23 Å [GeI₆ octahedron, uneven bonds, angles 81 to 95°]", "I1": "3 Ge (1 at 2.91, 1 at 3.17 and 1 at 3.23 Å) and 2 Rb at 3.79 and 4.14 Å", "I2": "1 Ge at 2.83 Å and 4 Rb (1 at 3.70, 2 at 3.71 and 1 at 3.77 Å)", "I3": "2 Ge at 2.91 and 3.19 Å (95° apart) and 3 Rb (1 at 3.71, 1 at 3.75 and 1 at 3.81 Å)"}, "lowest_mixture_of_other_formulas": [{"formula": "Rb4GeI6", "space_group": "R-3c", "share_of_atoms": 0.55, "formation_energy_eV_per_atom": -1.338, "structure_is_from": "Alexandria"}, {"formula": "GeI2", "space_group": "R-3m", "share_of_atoms": 0.45, "formation_energy_eV_per_atom": -0.307, "structure_is_from": "the Materials Project"}], "energy_above_that_mixture_meV_per_atom": -16}, "measured": ["Measured on RbGeI3 (Pm-3m): volume 43.07 Å³/atom (diffraction)."], "structure": {"cell": {"a": 4.482, "b": 10.151, "c": 16.785}, "sites": [["Rb", "4a", 0.0046, 0.1717, 0.3295], ["Ge", "4a", 0.0304, 0.4088, 0.9383], ["I", "4a", 0.0081, 0.7751, 0.3874], ["I", "4a", 0.0068, 0.5412, 0.7899], ["I", "4a", 0.0119, 0.417, 0.5014]], "relaxed_in": "r²SCAN+rVV10", "before_relaxation": {"source": "a calculated one from the Materials Project", "space_group": "P2_12_12_1", "cell": {"a": 4.691, "b": 10.3, "c": 16.905}, "sites": [["Rb", "4a", 0.0122, 0.1735, 0.3306], ["Ge", "4a", 0.0698, 0.4078, 0.935], ["I", "4a", 0.0138, 0.7708, 0.3856], ["I", "4a", 0.0153, 0.5383, 0.7887], ["I", "4a", 0.0297, 0.4189, 0.5007]]}}, "notes_on_the_results": {"notes": ["Through its 6 I, Ge shares edges with 4 Ge. That count leaves out Rb.", "Another structure of this formula, one built by analogy with a form of RbSnI₃, in space group Pnma, is level with the crystal, and has nearly the same volume.", "No moments survive from a start with parallel spins.", "The band gap is indirect, from a point near k = (0.17, 0, 0) to the zone-boundary point k = (0, 0.5, 0). The least direct gap lies at a point near k = (0, 0.39, 0). Here k is in the reciprocal axes of the conventional cell.", "Its band edges weren't searched for again with spin–orbit coupling, so its gap with that may be too wide."], "on_the_method": {"known_error": "On compounds with a large volume per atom in our tests, it missed measured formation enthalpies by 0.06 eV per atom and volumes by 1.7% on average. Its competing phases and elements may have used any of our builds. Put on one zero, their energies agreed within 0.13 meV per atom in nine of ten, but about one magnetic run in fifty ended in another state."}}, "run_times": {"relaxation_and_ground_state": ["Our DFT code, r²SCAN+rVV10 single point, 2 runs (20 atoms): 17 s (8 k-points) and 46 s (12 k-points, spin-polarised) on 4 vCPUs (AMD EPYC).", "Our DFT code, r²SCAN+rVV10 relaxation, 2 runs (20 atoms): 23 s (60 k-points, 2 steps) and 31 s (12 k-points, 9 steps) on 16 vCPUs (AMD EPYC).", "Our DFT code, r²SCAN+rVV10 single point with band energies, 2 runs (20 atoms, 16 k-points): 21 s (bands at 19 k-points) and 32 s (bands at 38 k-points) on 16 vCPUs (AMD EPYC).", "Our DFT code, r²SCAN+rVV10+SOC single point with band energies (20 atoms, 8 k-points, bands at 14 k-points): 41 s on 16 vCPUs (AMD EPYC).", "Together these used 44 vCPU-minutes."]}}